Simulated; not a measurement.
{"formula": "BaCa2In6O12", "space_group": "P-6", "property": "band gap under pressure", "method": {"name": "r²SCAN, from cells of slightly less and more volume with the shape and atoms relaxed, at 0 K", "program": "dft", "known_error": "In our tests of r²SCAN on nine mostly stiff crystals without moments, the gap's dE/d ln V was on average 1.0 eV from the measured one and its dE/dP 7 meV per GPa, though a soft crystal's error per GPa can be many times that."}, "notes": ["The remaining notes are on the crystal's structure and ground state.", "The gap in r²SCAN is typically 20 to 30% too narrow, by our tests."], "values": {"gap_slope_with_pressure_meV_per_GPa": 37.8, "gap_slope_with_log_volume_eV": -5.65, "least_direct_gap_slope_with_log_volume_eV": -5.47, "hydrostatic_bulk_modulus_GPa": 149}, "structure": {"cell": {"a": 9.907, "c": 3.249}, "sites": [["Ba", "1a", 0, 0, 0], ["Ca", "1c", "1/3", "2/3", 0], ["Ca", "1f", "2/3", "1/3", 0.5], ["In", "3j", 0.005, 0.353, 0], ["In", "3k", 0.3525, 0.3483, 0.5], ["O", "3j", 0.1126, 0.8019, 0], ["O", "3j", 0.5316, 0.3975, 0], ["O", "3k", 0.1304, 0.5285, 0.5], ["O", "3k", 0.2859, 0.1017, 0.5]], "relaxed_in": "r²SCAN", "starting_structure": "a calculated one from the Alexandria database"}, "ground_state": {"method": "r²SCAN", "program": "dft", "energy_above_hull_meV_per_atom": 0, "band_gap_eV": 2.75, "magnetic_order": "none"}, "notes_on_the_results": {"notes": ["With 2% less and more volume (steps of 0.02 in ln V), and the shape and atoms relaxed, the pressure changes by +3.12 and −2.86 GPa, which is a bulk modulus of 149 GPa. Each 1% of volume changes a by 0.36% and c by 0.28%.", "The r²SCAN gap changes by +113 meV when squeezed and by −113 meV when stretched, so dE/d ln V is −5.65 eV and dE/dP is 37.8 meV per GPa.", "The least direct gap changes by +110 meV when squeezed and by −109 meV when stretched, so its dE/d ln V is −5.47 eV and its dE/dP is 36.6 meV per GPa."]}, "run_times": {"this_property": ["r²SCAN relaxation in a fixed cell, 5 runs (21 atoms, 192 k-points): from 18 s (3 steps) to 27 s (4 steps) on 16 vCPUs (AMD EPYC), summing to 1.8 min.", "r²SCAN single point with band energies, 3 runs (21 atoms, 63 k-points, bands at 39 k-points): 11 to 14 s each on 16 vCPUs (AMD EPYC), summing to 38 s.", "Together these used 39 vCPU-minutes."]}}